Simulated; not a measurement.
{"formula": "Au4SnGe2", "space_group": "C2/m", "property": "Mössbauer parameters", "of": {"nucleus": "119Sn"}, "method": {"name": "r²SCAN", "program": "dft", "known_error": "In our tests its isomer shifts missed 27 measured ones by 0.12 mm/s on average, and its splittings were typically a quarter off, and too large for tin(II)."}, "notes": ["The parameters are for atoms at rest. Velocities are for the γ ray of 23.87 keV. The splitting has the sign of eQVzz, for the excited level's tabulated quadrupole moment Q of −132 mb (Stone, IAEA, INDC(NDS)-0833, 2021).", "The isomer shift is against CaSnO₃ or SnO₂, from the density at the nucleus by a straight line that is fitted to the measured shifts of 27 sites. How well it ranks similar crystals hasn't been tested.", "Spin–orbit coupling is left out, which can move the gradients at and beside Au and Sn. In our tests it moved some heavy elements' by next to nothing, and Bi's in Bi₂Se₃ by over half."], "values": {"sites": {"Sn": {"isomer_shift_mm_per_s": 2.39, "quadrupole_splitting_mm_per_s": 0.19, "Vzz_1e21_V_per_m2": -2.19, "asymmetry": 0.51, "Vzz_axis": "at 52° to its shortest bond (to Au)"}}}, "structure": {"cell": {"a": 13.527, "b": 3.968, "c": 11.153, "beta": 104.08}, "sites": [["Au", "2a", 0, 0, 0], ["Au", "2d", 0, 0.5, 0.5], ["Au", "4i", 0.1238, 0, 0.8177], ["Au", "4i", 0.2238, 0, 0.0776], ["Au", "4i", 0.3398, 0, 0.6357], ["Sn", "4i", 0.3003, 0, 0.3408], ["Ge", "4i", 0.0285, 0, 0.355], ["Ge", "4i", 0.3885, 0, 0.8759]], "relaxed_in": "r²SCAN", "starting_structure": "a calculated one from the Alexandria database"}, "ground_state": {"method": "r²SCAN", "program": "dft", "energy_above_hull_meV_per_atom": 93, "magnetic_order": "none"}, "notes_on_the_results": {"notes": ["By Löwdin's projections, Sn's valence shell holds 1.71 s and 2.60 p electrons, of which the p orbital along the axis of Vzz holds 0.91 electrons, and the two across it 0.84 each on average. These counts move charge from anions to cations, so they compare only between sites with like neighbours, and to about 0.03 electron. In our tests an imbalance of under 0.2 electron followed the gradient poorly. In a few test crystals an s electron was worth about +3.6 mm/s of shift, and a p electron −0.4.", "The remaining notes are on the crystal's structure and ground state.", "The crystal's relaxation began in space group P-1 with 14 atoms in the primitive cell, and ended within 0.03 Å of the higher symmetry of space group C2/m."]}, "run_times": {"this_property": ["r²SCAN single point with electric field gradients, 2 runs (14 atoms): 51 s (378 k-points) and 65 s (720 k-points) on 16 vCPUs (Intel Xeon).", "r²SCAN single point (14 atoms, 378 k-points): 2.1 min on 16 vCPUs (Intel Xeon).", "Together these used 65 vCPU-minutes."]}}